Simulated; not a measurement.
{"formula": "Rb2PmBiS4", "space_group": "P2/m", "property": "orbital make-up of the electronic states", "method": {"name": "r²SCAN+rVV10, with Löwdin's projections of the states", "program": "our DFT code", "known_error": "In our tests on 61 crystals, our DFT code and VASP agreed within 0.05 eV on a centre and 1 point on a share nine times in ten, but another choice of orbitals often changes a share by 10 to 60% of itself, and typically moves a centre by 0.1 eV, or by 0.3 for an early metal's d and 0.7 for a metal's p."}, "notes": ["Our DFT code projects the states on free atoms' orbitals, made orthogonal by Löwdin's method, and our own script averages over energy, so counts and shares are approximate.", "A shell's centre is the mean energy of the middle 80% of its filled states, over all its element's atoms, and its marks are the means around their 10% and 90% points. Its count includes its share of the bonds, so a formally empty shell has one too.", "Energies are from the valence-band top, and states are counted down to −17 eV. A shell may have gaps between its marks, so its centre is a mean and needn't be a level. Weight in a distant band can pull a mark far out, and the centre too.", "The shares of the highest filled and the lowest empty state are means over any states that are degenerate with them. Those within 0.3 eV can differ, since a flatter band nearby can outweigh that state.", "The rest of the states lies in shells that aren't named, such as most elements' outer s, or in no orbital, as between the atoms. Most metals' empty p shells aren't projected on, so their neighbours' counts and shares take in part of that weight.", "The d shell of Pm is wide enough to take in part of the neighbours' states, so its weight in the filled states can be too high.", "These states are calculated without spin–orbit coupling, which would split Bi 6p and Rb 4p.", "The remaining notes are on the crystal's structure and ground state.", "Pm is calculated as trivalent, with its 4f electrons held in the core, so their moment and levels are left out. Its PAW file is pslibrary's, regenerated with an added f projector that was set by agreement with VASP.", "Without spin–orbit coupling, the gap in r²SCAN+rVV10 of a compound of Pb, Bi or Po can be far wider than the real one, as it is in PbTe and Bi₂Te₃.", "With spin–orbit coupling a gap in r²SCAN+rVV10 is usually too narrow, so it needn't be nearer the real one than the gap without.", "The ground state's values with spin–orbit coupling are our DFT code's without it, plus the changes that VASP finds in r²SCAN, since our DFT code can't add it with our PAW files that hold 4f electrons in the core."], "caution": "The crystal's structure or ground state is in some doubt; see the notes after the results.", "values": {"filled_shells": {"Rb 4p": {"electrons_per_atom": 6.0, "centre_eV": -10.34, "lower_mark_eV": -10.8, "upper_mark_eV": -10.1}, "Pm 5d": {"electrons_per_atom": 1.8, "centre_eV": null, "lower_mark_eV": null, "upper_mark_eV": -0.9}, "Bi 6s": {"electrons_per_atom": 2.0, "centre_eV": -9.53, "lower_mark_eV": -12.8, "upper_mark_eV": -2.5}, "Bi 6p": {"electrons_per_atom": 2.1, "centre_eV": null, "lower_mark_eV": null, "upper_mark_eV": -2.2}, "S 3p": {"electrons_per_atom": 4.9, "centre_eV": -1.57, "lower_mark_eV": -3.1, "upper_mark_eV": -0.6}}, "shares_within_0.3_eV_of_the_valence_band_top_percent": {"S 3p": 80, "Bi 6s": 12, "Pm 5d": 5, "the rest": 3}, "shares_within_0.3_eV_of_the_conduction_band_bottom_percent": {"Bi 6p": 58, "S 3p": 16, "Pm 5d": 4, "the rest": 22}, "shares_of_the_highest_filled_state_percent": {"S 3p": 85, "Bi 6s": 13, "the rest": 3}, "shares_of_the_lowest_empty_state_percent": {"Bi 6p": 61, "S 3p": 15, "the rest": 24}}, "structure": {"cell": {"a": 7.204, "b": 4.146, "c": 7.987, "beta": 107.36}, "sites": [["Rb", "1a", 0, 0, 0], ["Rb", "1e", 0.5, 0.5, 0], ["Pm", "1f", 0, 0.5, 0.5], ["Bi", "1g", 0.5, 0, 0.5], ["S", "2m", 0.2323, 0, 0.6998], ["S", "2n", 0.2649, 0.5, 0.2985]], "relaxed_in": "r²SCAN+rVV10", "starting_structure": "a calculated one from the Alexandria database"}, "ground_state": {"method": "r²SCAN+rVV10", "program": "our DFT code", "energy_above_hull_meV_per_atom": 0, "magnetic_order_without_4f_moments": "none"}, "notes_on_the_results": {"notes": ["Part of Pm 5d lies far down, among the s bands, which pull its lower mark down to −11.4 eV, and can pull its centre too, which comes out at −2.96 eV, so neither is given as a value.", "Part of Bi 6p lies far down, among the s bands, which pull its lower mark down to −11.2 eV, and can pull its centre too, which comes out at −3.81 eV, so neither is given as a value.", "The highest energy at which Rb 4p holds most of the states is −9.89 eV, and the next band begins 0.10 eV above that.", "The remaining notes are on the crystal's structure and ground state.", "The ground state's band edges weren't searched for again with spin–orbit coupling, so its gap with that may be too wide."]}, "run_times": {"this_property": ["Our DFT code, r²SCAN+rVV10 single point with density of states (8 atoms, 96 k-points, 896-point k-mesh for the density of states): 14 s on 16 vCPUs (AMD EPYC)."]}}